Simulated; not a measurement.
{"material": "Co(0001) on Li₃PO₄(010) (lithiophosphate structure)", "family": "metal films on oxides and halides", "design": {"metal": "Co(0001)", "substrate": "Li3PO4(010)"}, "interface": "Co(0001) on Li₃PO₄(010) (lithiophosphate structure)", "metal_structure": "hcp", "model": "A clean film on a clean face, at 0 K. It is strained to a common cell with at least six of its atoms to a layer, and never to a smaller one or a multiple of that, even where the two lattices match, so it usually meets the face at many different sites. The work of adhesion is the work to part them, or twice the metal's surface energy if that is less. The contact angle follows from it by the Young–Dupré equation.", "method": "r²SCAN+rVV10 with PAW at 450 eV, in the DFT code. The learned potential PET-MAD searched for the face's reconstruction and the film's placing, and DFT relaxed the lowest that it found, with the ceramic's lower half held and the film's outer layers rigid. There is no dipole correction. Each material's crystal and surface energy, and an insulator's band edges, were calculated once beforehand, and aren't among this design's timed runs.", "check_against_measurements": {"summary": "The work of adhesion was compared with published wetting, mostly read at second hand (Harding 1970, Ogino 1973, Li 1992, Gladkikh 2015, and others). Nearly all is of liquid drops, whose works were divided by 0.78, the median ratio of the liquids' measured tensions to the calculated surface energies. On 46 pairs, changes were 0.73 J/m² off, against 0.84 for predicting none, but changes of substrate alone were no better than predicting none, and Fe, Co and Ni on silica came out about 1 J/m² too low. So the least change is supported only for a change of metal. A single contact angle, fitted to all pairs, does better, at 0.60. Pairs that reacted in the laboratory were left out, though some are allowed here, such as Ti on MgO. The angle was not scored, and the height and the barrier are unchecked. Three pairs that were found later, on Y₂O₃ and BaTiO₃, were missed by 0.4 to 0.6 J/m², and leave those figures nearly as they are. Only 16 of the listed crystals were compared, so the rest are unchecked, as are films of Sb, Bi and compounds.", "properties": {"work of adhesion": {"bar": "missed, with an error in a change of 0.73 J/m² where at most 0.45 was allowed, and 73% of signs right where 80% were needed", "least_change_taken_as_resolved": "0.8 J/m²"}}, "failed": {"a work of adhesion's change between two substrates": "an error in a change of 0.68 J/m², against a bar of 0.45 and 0.60 for predicting no change"}}, "known_limit": "The work to part is the strained film's, while the metal's surface energy is the unstrained one. The contact angle, the cap on the work of adhesion and any interface energy therefore mix the two, and may be biased where the strain changes the film's area by over 5%, as it does in this cell. The size of that bias wasn't calculated.", "warnings": ["The pair was screened for reactions by a potential with no spin, which can miss this metal's."], "work_of_adhesion_J_per_m2": 0.7, "work_to_part_J_per_m2": 0.7, "work_to_part_before_sides_relax_J_per_m2": 0.96, "work_to_part_by_PET_MAD_J_per_m2": 0.62, "given_back_as_sides_relax_J_per_m2": {"film": 0.19, "ceramic": 0.08}, "contact_angle_degrees": 137, "metal_surface_energy_J_per_m2": 2.55, "ceramic_surface_energy_mean_of_both_faces_J_per_m2": 0.69, "first_layer_above_highest_ceramic_atom_angstrom": 2.43, "first_layer_to_nearest_ceramic_atom": {"Co–Li": {"least_angstrom": 2.63, "mean_angstrom": 2.93, "film_atoms": 12, "film_atoms_near_the_least": 7, "near_means_within_angstrom": 0.35}, "Co–O": {"least_angstrom": 2.23, "mean_angstrom": 2.95, "film_atoms": 12, "film_atoms_near_the_least": 4, "near_means_within_angstrom": 0.35}, "Co–P": {"least_angstrom": 3.09, "mean_angstrom": 3.94, "film_atoms": 12, "film_atoms_near_the_least": 4, "near_means_within_angstrom": 0.35}}, "in_the_top_angstrom_of_a_cell_of_the_bare_face": "3 O, 3 Li and 1 P", "area_angstrom2": 58.3, "film_principal_strains": [-0.0233, -0.0542], "angle_as_laid_between_film_shortest_in_plane_bond_and_face_shortest_repeat_degrees": 0.0, "k_mesh": [5, 2, 1], "electron_barrier_with_HSE06_edges_eV": 4.12, "ceramic_HSE06_gap_on_its_mesh_eV": 8.09, "barrier_range_over_the_middle_atoms_eV": 0.26, "barrier_definition": "The bulk's HSE06 conduction edge, lined up on the electrostatic potential at the slab's middle atoms, less the slab's r²SCAN+rVV10 Fermi level. The range is the span of those atoms' line-ups. That span is between single sites of a thin, relaxed slab, and isn't the mean's error. In 173 test designs the innermost atoms alone moved the mean by at most about 0.25 eV.", "bulk_HSE06_and_r2SCAN_edges_seconds_on_16_CPUs": 37, "crystals": ["Li₃PO₄ is indexed in Pmn21, with a = 6.056 Å, b = 5.193 Å, c = 4.814 Å, as DFT relaxed it. It started from the Crystallography Open Database's entry 9012500, which PET-MAD relaxed first."], "structure_relaxed_by_PET_MAD": {"cell_angstrom": [[4.814, 0.0, 0.0], [0.0, 12.112, 0.0], [0.0, 0.0, 27.722]], "elements": ["Li", "Li", "Li", "Li", "O", "O", "O", "O", "O", "O", "P", "P", "Li", "Li", "O", "O", "O", "O", "Li", "Li", "P", "P", "O", "O", "O", "O", "O", "O", "Li", "Li", "Li", "Li", "Li", "Li", "Li", "Li", "O", "O", "O", "O", "O", "O", "P", "P", "Li", "Li", "O", "O", "O", "O", "Li", "Li", "P", "P", "O", "O", "O", "O", "O", "O", "Li", "Li", "Li", "Li", "Co", "Co", "Co", "Co", "Co", "Co", "Co", "Co", "Co", "Co", "Co", "Co", "Co", "Co", "Co", "Co", "Co", "Co", "Co", "Co", "Co", "Co", "Co", "Co", "Co", "Co", "Co", "Co", "Co", "Co", "Co", "Co", "Co", "Co", "Co", "Co", "Co", "Co", "Co", "Co", "Co", "Co", "Co", "Co", "Co", "Co", "Co", "Co"], "positions_angstrom": [[0.079, 1.494, 5.554], [0.079, 7.551, 5.554], [0.078, 4.559, 5.559], [0.078, 10.615, 5.559], [1.936, 1.28, 5.5], [1.936, 7.336, 5.5], [1.937, 4.775, 5.501], [1.937, 10.831, 5.501], [3.994, 0.001, 6.161], [3.994, 6.057, 6.161], [2.44, 12.112, 6.186], [2.44, 6.056, 6.186], [2.407, 3.028, 6.254], [2.407, 9.084, 6.254], [4.375, 3.028, 6.551], [4.375, 9.084, 6.551], [1.975, 12.112, 7.674], [1.975, 6.055, 7.674], [0.003, 12.112, 7.948], [0.003, 6.056, 7.948], [0.051, 3.028, 8.024], [0.051, 9.084, 8.024], [1.588, 3.029, 8.049], [1.588, 9.085, 8.049], [4.346, 1.761, 8.741], [4.346, 7.818, 8.741], [4.346, 4.295, 8.741], [4.346, 10.351, 8.741], [2.415, 1.497, 8.813], [2.415, 7.553, 8.813], [2.415, 4.559, 8.813], [2.415, 10.615, 8.813], [0.019, 1.517, 10.598], [-0.012, 7.577, 10.607], [-0.013, 4.534, 10.609], [0.018, 10.591, 10.601], [1.961, 1.266, 10.695], [1.93, 7.322, 10.673], [1.932, 4.786, 10.675], [1.963, 10.843, 10.698], [4.021, -0.0, 11.422], [3.967, 6.056, 11.44], [2.48, -0.001, 11.414], [2.424, 6.056, 11.405], [2.406, 3.037, 11.44], [2.406, 9.07, 11.443], [4.329, 3.004, 11.81], [4.331, 9.104, 11.811], [1.986, -0.001, 12.881], [1.885, 6.056, 12.854], [0.072, -0.002, 13.264], [-0.046, 6.055, 13.276], [0.066, 3.03, 13.244], [0.066, 9.073, 13.246], [1.594, 3.088, 13.19], [1.594, 9.017, 13.194], [4.466, 1.756, 14.036], [4.267, 7.86, 14.01], [4.266, 4.248, 14.004], [4.466, 10.353, 14.031], [2.451, 1.505, 13.982], [2.378, 7.502, 13.998], [2.376, 4.608, 13.984], [2.453, 10.602, 13.976], [0.209, 1.977, 16.038], [2.648, 2.034, 16.388], [1.5, 4.048, 16.348], [0.3, 6.062, 16.349], [3.925, 4.089, 16.03], [2.652, 6.057, 16.342], [1.458, 8.088, 16.352], [0.187, 10.164, 16.012], [3.903, 8.056, 16.066], [2.605, 10.099, 16.382], [1.467, 12.115, 16.325], [3.812, 12.12, 16.369], [1.419, 1.382, 18.216], [3.863, 1.37, 18.253], [2.664, 3.399, 18.242], [1.449, 5.402, 18.264], [0.221, 3.364, 18.162], [3.866, 5.384, 18.218], [2.676, 7.442, 18.213], [1.432, 9.448, 18.241], [0.239, 7.426, 18.238], [3.883, 9.422, 18.176], [2.651, 11.461, 18.273], [0.244, 11.441, 18.218], [0.246, 2.02, 20.218], [2.653, 2.02, 20.218], [1.45, 4.038, 20.218], [0.246, 6.057, 20.218], [3.856, 4.038, 20.218], [2.653, 6.057, 20.218], [1.45, 8.076, 20.218], [0.246, 10.094, 20.218], [3.856, 8.076, 20.218], [2.653, 10.094, 20.218], [1.45, 12.113, 20.218], [3.856, 12.113, 20.218], [1.45, 1.347, 22.222], [3.857, 1.347, 22.222], [2.653, 3.365, 22.222], [1.45, 5.384, 22.222], [0.246, 3.365, 22.222], [3.857, 5.384, 22.222], [2.653, 7.403, 22.222], [1.45, 9.421, 22.222], [0.246, 7.403, 22.222], [3.857, 9.421, 22.222], [2.653, 11.44, 22.222], [0.246, 11.44, 22.222]]}, "structure_relaxed_by_DFT": {"cell_angstrom": [[4.814, 0.0, 0.0], [0.0, 12.112, 0.0], [0.0, 0.0, 27.722]], "elements": ["Li", "Li", "Li", "Li", "O", "O", "O", "O", "O", "O", "P", "P", "Li", "Li", "O", "O", "O", "O", "Li", "Li", "P", "P", "O", "O", "O", "O", "O", "O", "Li", "Li", "Li", "Li", "Li", "Li", "Li", "Li", "O", "O", "O", "O", "O", "O", "P", "P", "Li", "Li", "O", "O", "O", "O", "Li", "Li", "P", "P", "O", "O", "O", "O", "O", "O", "Li", "Li", "Li", "Li", "Co", "Co", "Co", "Co", "Co", "Co", "Co", "Co", "Co", "Co", "Co", "Co", "Co", "Co", "Co", "Co", "Co", "Co", "Co", "Co", "Co", "Co", "Co", "Co", "Co", "Co", "Co", "Co", "Co", "Co", "Co", "Co", "Co", "Co", "Co", "Co", "Co", "Co", "Co", "Co", "Co", "Co", "Co", "Co", "Co", "Co", "Co", "Co"], "positions_angstrom": [[0.079, 1.494, 5.554], [0.079, 7.551, 5.554], [0.078, 4.559, 5.559], [0.078, 10.615, 5.559], [1.936, 1.28, 5.5], [1.936, 7.336, 5.5], [1.937, 4.775, 5.501], [1.937, 10.831, 5.501], [3.994, 0.001, 6.161], [3.994, 6.057, 6.161], [2.44, 12.112, 6.186], [2.44, 6.056, 6.186], [2.407, 3.028, 6.254], [2.407, 9.084, 6.254], [4.375, 3.028, 6.551], [4.375, 9.084, 6.551], [1.975, 12.112, 7.674], [1.975, 6.055, 7.674], [0.003, 12.112, 7.948], [0.003, 6.056, 7.948], [0.051, 3.028, 8.024], [0.051, 9.084, 8.024], [1.588, 3.029, 8.049], [1.588, 9.085, 8.049], [4.346, 1.761, 8.741], [4.346, 7.818, 8.741], [4.346, 4.295, 8.741], [4.346, 10.351, 8.741], [2.415, 1.497, 8.813], [2.415, 7.553, 8.813], [2.415, 4.559, 8.813], [2.415, 10.615, 8.813], [0.018, 1.523, 10.6], [-0.004, 7.581, 10.602], [-0.002, 4.534, 10.602], [0.018, 10.592, 10.598], [1.954, 1.267, 10.679], [1.93, 7.323, 10.663], [1.931, 4.79, 10.664], [1.954, 10.848, 10.676], [4.016, 0.001, 11.388], [3.979, 6.056, 11.397], [2.473, 0.0, 11.398], [2.436, 6.057, 11.391], [2.413, 3.034, 11.433], [2.41, 9.079, 11.43], [4.346, 3.02, 11.745], [4.343, 9.099, 11.739], [1.982, -0.002, 12.866], [1.916, 6.057, 12.848], [0.043, -0.002, 13.204], [-0.029, 6.057, 13.205], [0.054, 3.033, 13.199], [0.048, 9.072, 13.194], [1.593, 3.066, 13.177], [1.587, 9.044, 13.173], [4.41, 1.758, 13.949], [4.289, 7.832, 13.924], [4.296, 4.273, 13.938], [4.404, 10.348, 13.95], [2.445, 1.513, 13.955], [2.39, 7.534, 13.948], [2.396, 4.583, 13.939], [2.438, 10.596, 13.946], [0.248, 1.964, 16.13], [2.647, 2.051, 16.536], [1.464, 4.023, 16.47], [0.27, 6.057, 16.507], [3.872, 4.069, 16.139], [2.644, 6.06, 16.496], [1.439, 8.112, 16.498], [0.225, 10.154, 16.083], [3.851, 8.048, 16.188], [2.623, 10.084, 16.518], [1.453, 12.116, 16.477], [3.823, 12.111, 16.523], [1.446, 1.396, 18.456], [3.897, 1.392, 18.423], [2.663, 3.427, 18.433], [1.437, 5.43, 18.493], [0.221, 3.392, 18.322], [3.851, 5.402, 18.416], [2.666, 7.46, 18.44], [1.448, 9.472, 18.438], [0.222, 7.442, 18.415], [3.9, 9.453, 18.336], [2.67, 11.49, 18.51], [0.262, 11.457, 18.41], [0.252, 2.018, 20.528], [2.659, 2.018, 20.528], [1.456, 4.037, 20.528], [0.252, 6.056, 20.528], [3.863, 4.037, 20.528], [2.659, 6.056, 20.528], [1.456, 8.074, 20.528], [0.252, 10.093, 20.528], [3.863, 8.074, 20.528], [2.659, 10.093, 20.528], [1.456, 12.112, 20.528], [3.863, 12.112, 20.528], [1.456, 1.345, 22.532], [3.863, 1.345, 22.532], [2.659, 3.364, 22.532], [1.456, 5.382, 22.532], [0.252, 3.364, 22.532], [3.863, 5.382, 22.532], [2.659, 7.401, 22.532], [1.456, 9.42, 22.532], [0.252, 7.401, 22.532], [3.863, 9.42, 22.532], [2.659, 11.439, 22.532], [0.252, 11.439, 22.532]]}, "run_times": ["search of a film's placings with PET-MAD (112 atoms): 95 s on 16 vCPUs (AMD EPYC).", "r²SCAN+rVV10 relaxation of a slab (112 atoms): 324 s on 60 vCPUs (Intel Xeon).", "r²SCAN+rVV10 relaxation of a slab, 4 runs (48 to 64 atoms): 26 to 936 s each on 16 vCPUs (AMD EPYC, Intel Xeon).", "r²SCAN+rVV10 levels of a slab (112 atoms): 109 s on 60 vCPUs (AMD EPYC)."]}